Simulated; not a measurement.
{"formula": "Ta3W2Fe", "space_group": "P4/mmm", "property": "magnetic moments under pressure", "method": {"name": "r²SCAN, from cells of slightly less and more volume with the shape and atoms relaxed, at 0 K", "program": "dft", "known_error": "In our tests of r²SCAN on three strongly magnetic metals, the net moment's fall with pressure was within 12% of the measured one in two of them, but three times too small in YFe₂, and in 29 crystals whose d ln m/d ln V was 1 or more, another meta-GGA found no magnetic order in half, and typically differed by a factor of two in the rest."}, "notes": ["The values leave out spin–orbit coupling.", "The remaining notes are on the crystal's structure and ground state.", "r²SCAN puts the magnetic metals Cr, Fe and Co too low in energy beside many of their compounds, so one that has been made can seem unstable, most of all where that element is among its competing phases.", "r²SCAN can give a metal moments that are too large, or that the real one lacks, and can choose the wrong order."], "structure": {"cell": {"a": 3.191, "c": 9.474}, "sites": [["Ta", "1a", 0, 0, 0], ["Ta", "2g", 0, 0, 0.3417], ["W", "2h", 0.5, 0.5, 0.1722], ["Fe", "1d", 0.5, 0.5, 0.5]], "relaxed_in": "r²SCAN", "starting_structure": "a calculated one from the Alexandria database"}, "values": {"log_moment_slope_with_log_volume": 3.19, "hydrostatic_bulk_modulus_GPa": 235}, "ground_state": {"method": "r²SCAN", "program": "dft", "energy_above_hull_meV_per_atom": 39, "magnetic_order": "antiferromagnetic"}, "notes_on_the_results": {"notes": ["With 2% less and more volume (steps of 0.02 in ln V), and the shape and atoms relaxed, in the same magnetic order, the pressure changes by +4.92 and −4.50 GPa, which is a bulk modulus of 235 GPa. Each 1% of volume changes a by 0.33% and c by 0.33%.", "The integral of the spin density's size, which is 0.47 μB per atom, changes by −6.16% when squeezed and by +6.60% when stretched, so d ln m/d ln V is 3.19."]}, "run_times": {"this_property": ["r²SCAN relaxation in a fixed cell, 5 runs (12 atoms, 484 k-points, spin-polarised): from 21 s (3 steps) to 65 s (4 steps) on 16 vCPUs, summing to 3.7 min."]}}